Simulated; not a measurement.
{"formula": "VCrFeGa", "space_group": "F-43m", "property": "orbital make-up of the electronic states", "method": {"name": "r²SCAN, with Löwdin's projections of the states", "program": "our DFT code", "known_error": "In our tests on 61 crystals, our DFT code and VASP agreed within 0.05 eV on a centre and 1 point on a share nine times in ten, but another choice of orbitals often changes a share by 10 to 60% of itself, and typically moves a centre by 0.1 eV, or by 0.3 for an early metal's d and 0.7 for a metal's p."}, "notes": ["Our DFT code projects the states on free atoms' orbitals, made orthogonal by Löwdin's method, and our own script averages over energy, so counts and shares are approximate.", "A shell's centre is the mean energy of the middle 80% of its filled states, over all its element's atoms, and its marks are the means around their 10% and 90% points. Its count includes its share of the bonds, so a formally empty shell has one too.", "Energies are from the Fermi level, and states are counted down to −12 eV, or −17 for V 3d, Cr 3d, Ga 4s and Ga 4p. A shell may have gaps between its marks, so its centre is a mean and needn't be a level. Weight in a distant band can pull a mark far out, and the centre too.", "Densities of states are of both spins, and are converged to about 5%, except beside narrow peaks and in dips. Those at the Fermi level are averaged over about 0.1 eV, so beside a steep edge they take in its tail.", "The rest of the states lies in shells that aren't named, such as most elements' outer s, or in no orbital, as between the atoms. Most metals' empty p shells aren't projected on, so their neighbours' counts and shares take in part of that weight.", "The remaining notes are on the crystal's structure and ground state.", "r²SCAN puts the magnetic metals Cr, Fe and Co too low in energy beside many of their compounds, so one that has been made can seem unstable, most of all where that element is among its competing phases.", "r²SCAN can give a metal moments that are too large, or that the real one lacks, and can choose the wrong order."], "structure": {"cell": {"a": 5.939}, "sites": [["V", "4a", 0, 0, 0], ["Cr", "4c", 0.25, 0.25, 0.25], ["Fe", "4d", 0.75, 0.75, 0.75], ["Ga", "4b", 0.5, 0.5, 0.5]], "relaxed_in": "r²SCAN", "starting_structure": "a calculated one from the Open Quantum Materials Database"}, "values": {"filled_shells": {"V 3d": {"electrons_per_atom": 3.9, "centre_eV": -2.26, "lower_mark_eV": -4.3, "upper_mark_eV": -1.0}, "Cr 3d": {"electrons_per_atom": 5.2, "centre_eV": -2.28, "lower_mark_eV": -4.4, "upper_mark_eV": -0.9}, "Fe 3d": {"electrons_per_atom": 6.7, "centre_eV": -2.9, "lower_mark_eV": -4.4, "upper_mark_eV": -0.9}, "Ga 4s": {"electrons_per_atom": 1.2, "centre_eV": -7.82, "lower_mark_eV": -9.2, "upper_mark_eV": -3.8}, "Ga 4p": {"electrons_per_atom": 2.8, "centre_eV": -3.66, "lower_mark_eV": -5.8, "upper_mark_eV": -1.3}}, "states_at_the_fermi_level_per_eV_per_atom": 0.67, "mean_states_per_eV_per_atom_in_ranges_from_the_fermi_level": {"−1.5 to 0 eV": 0.55, "−0.3 to 0 eV": 0.51, "0 to 0.3 eV": 0.81, "0 to 1.5 eV": 0.97}, "shares_at_the_fermi_level_percent": {"Fe 3d": 36, "V 3d": 23, "Cr 3d": 23, "Ga 4p": 10, "Ga 4s": 1, "the rest": 7}, "states_at_the_fermi_level_per_eV_per_atom_of_its_element": {"V 3d": 0.62, "Cr 3d": 0.62, "Fe 3d": 0.95, "Ga 4s": 0.04, "Ga 4p": 0.28}}, "ground_state": {"method": "r²SCAN", "program": "our DFT code", "energy_above_hull_meV_per_atom": 64, "magnetic_order": "ferrimagnetic"}, "notes_on_the_results": {"notes": ["Within 1.5 eV of the Fermi level the density of states, per eV and atom and averaged over about 0.1 eV, is highest (1.35) at +1.25 eV. Within 1.5 eV of the Fermi level it is lowest (0.46) at −0.85 eV."]}, "run_times": {"this_property": ["Our DFT code, r²SCAN single point with density of states (4 atoms, 10×10×10 k-mesh, 19×19×19 k-mesh for the density of states, spin-polarised): 54 s on 4 vCPUs (Intel Xeon)."]}}